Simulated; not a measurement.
{"formula": "Hf3Ni7P4", "space_group": "C2/m", "property": "orbital make-up of the electronic states", "method": {"name": "r²SCAN, with Löwdin's projections of the states", "program": "our DFT code", "known_error": "In our tests on 61 crystals, our DFT code and VASP agreed within 0.05 eV on a centre and 1 point on a share nine times in ten, but another choice of orbitals often changes a share by 10 to 60% of itself, and typically moves a centre by 0.1 eV, or by 0.3 for an early metal's d and 0.7 for a metal's p."}, "notes": ["Our DFT code projects the states on free atoms' orbitals, made orthogonal by Löwdin's method, and our own script averages over energy, so counts and shares are approximate.", "A shell's centre is the mean energy of the middle 80% of its filled states, over all its element's atoms, and its marks are the means around their 10% and 90% points. Its count includes its share of the bonds, so a formally empty shell has one too.", "Energies are from the Fermi level, and states are counted down to −12 eV, or −17 for Hf 5d and P 3p. A shell may have gaps between its marks, so its centre is a mean and needn't be a level. Weight in a distant band can pull a mark far out, and the centre too.", "Densities of states are of both spins, and are converged to about 5%, except beside narrow peaks and in dips. Those at the Fermi level are averaged over about 0.1 eV, so beside a steep edge they take in its tail.", "The rest of the states lies in shells that aren't named, such as most elements' outer s, or in no orbital, as between the atoms. Most metals' empty p shells aren't projected on, so their neighbours' counts and shares take in part of that weight.", "These states are calculated without spin–orbit coupling, which would split Hf 5d."], "values": {"filled_shells": {"Hf 5d": {"electrons_per_atom": 3.3, "centre_eV": -3.62, "lower_mark_eV": -9.0, "upper_mark_eV": -0.8}, "Ni 3d": {"electrons_per_atom": 8.8, "centre_eV": -2.52, "lower_mark_eV": -4.5, "upper_mark_eV": -1.0}, "P 3p": {"electrons_per_atom": 3.9, "centre_eV": -5.53, "lower_mark_eV": -7.6, "upper_mark_eV": -1.8}}, "states_at_the_fermi_level_per_eV_per_atom": 0.4, "mean_states_per_eV_per_atom_in_ranges_from_the_fermi_level": {"−1.5 to 0 eV": 0.7, "−0.3 to 0 eV": 0.48, "0 to 0.3 eV": 0.42, "0 to 1.5 eV": 0.37}, "shares_at_the_fermi_level_percent": {"Ni 3d": 56, "Hf 5d": 22, "P 3p": 11, "the rest": 11}, "states_at_the_fermi_level_per_eV_per_atom_of_its_element": {"Hf 5d": 0.42, "Ni 3d": 0.44, "P 3p": 0.16}}, "structure": {"cell": {"a": 13.902, "b": 3.643, "c": 8.533, "beta": 125.47}, "sites": [["Hf", "2a", 0, 0, 0], ["Hf", "4i", 0.3208, 0, 0.3242], ["Ni", "2c", 0, 0, 0.5], ["Ni", "4i", 0.1669, 0, 0.4267], ["Ni", "4i", 0.3113, 0, 0.9788], ["Ni", "4i", 0.4894, 0, 0.7087], ["P", "4i", 0.1091, 0, 0.8246], ["P", "4i", 0.3403, 0, 0.7415]], "relaxed_in": "r²SCAN", "starting_structure": "a calculated one from the Alexandria database"}, "ground_state": {"method": "r²SCAN", "program": "our DFT code", "energy_above_hull_meV_per_atom": 0, "magnetic_order": "none"}, "notes_on_the_results": {"notes": ["Within 1.5 eV of the Fermi level the density of states, per eV and atom and averaged over about 0.1 eV, is highest (1.19) at the lower end of that range. Within 1.5 eV of the Fermi level it is lowest (0.18) at +0.70 eV."]}, "run_times": {"this_property": ["Our DFT code, r²SCAN single point with density of states (14 atoms, 11×11×11 k-mesh, 20×20×20 k-mesh for the density of states): 3.5 min on 16 vCPUs (AMD EPYC)."]}}